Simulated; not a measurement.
{"material": "amorphous Hf₅₈Si₄₂ oxide", "family": "amorphous high-κ oxides", "design": {"base": "Hf", "second": "Si", "second_percent": 42, "third": null, "third_percent": 0, "fourth": null, "fourth_percent": 0, "nitrogen": 0}, "nominal_atomic_percent": {"Hf": 19.33, "O": 66.67, "Si": 14.0}, "method": "One cell of this glass, which learned potentials quenched from the melt and DFT then relaxed. One cell's values scatter about the glass's. Springs kept the hot anions from pairing. So fast a quench leaves more disorder than a real glass has, and the composition may really crystallise or unmix. VASP then calculated the cells in r²SCAN+rVV10 at one k-point, without spin. A cell counts as relaxed if no force is over 0.15 eV/Å. A learned potential proposes how the ions follow a strain or a field, and directions in which it slides are pinned. That can leave one cell's modulus a fifth too high. The moduli are Voigt's averages, an upper bound. Neighbours are counted within 1.32 times the cation's usual distance to its three nearest anions, and their means are over the cations. The mean bond length averages each kind of bond's median. The formation energy is from the elements' crystals and molecules, whose runs had their own cutoff and k-meshes, with no correction. The electrons' responses are plain r²SCAN's. The spectrum is of independent electrons on a finer mesh, with the empty bands raised by HSE06's shift. Tauc's line is fitted where α is 30,000 to 200,000 per cm, and no gap is given where it ends well below the cells' lowest transitions. The index is at 633 nm, from ε∞ in a finite field, with that spectrum's dispersion.", "check_against_measurements": {"summary": "Against measurements on dense films and bulk glasses of oxides and oxynitrides, this method's mean error, and its root-mean-square error in a change, were: density 1% low and 5% (45 cases); Young's modulus 18% low and 21% (29 cases); index 1% high and 3% (34 cases); dielectric constant κ 3% low and 37% (76 cases); Tauc gap 13% low and 23% (31 cases, and 1 with no value). Over amorphous materials of all sorts, they were 1% high and 2% for 50 bond lengths, and 1% high and 13% for 53 coordination numbers. No formation energy or thermal conductivity was compared.", "properties": {"density": {"bar": "met", "least_change_taken_as_resolved": "12%"}, "Young's modulus": {"bar": "missed, with an error in a change of 21% (23% among films), against a bar of 11% and 64% for predicting no change", "least_change_taken_as_resolved": "26%"}, "refractive index": {"bar": "missed, with an error in a change of 4.1% among films, against a bar of 3.5% and 19% for predicting no change", "least_change_taken_as_resolved": "7%"}, "dielectric constant κ": {"bar": "missed, with an error in a change of 37% (45% among films), against a bar of 15% and 90% for predicting no change", "least_change_taken_as_resolved": "57%"}, "Tauc gap": {"bar": "missed, with an error in a change of 23%, against a bar of 9% and 39% for predicting no change", "least_change_taken_as_resolved": "26%"}, "mean bond length": {"bar": "missed, with an error in a change of 2.7% among films, against a bar of 2% and 22% for predicting no change", "least_change_taken_as_resolved": "4%"}, "mean coordination number": {"bar": "missed, with an error in a change of 13% (15% among films), against a bar of 10% and 69% for predicting no change", "least_change_taken_as_resolved": "17%"}}}, "atoms_in_the_cell": {"Hf": 20, "O": 68, "Si": 14}, "density_g_per_cm3": 6.599, "youngs_modulus_gpa": 122.77, "mean_coordination": 5.382, "mean_bond_length_angstrom": 1.962, "formation_energy_ev_per_atom": -3.364, "bulk_modulus_gpa": 91.865, "shear_modulus_gpa": 48.06, "failures": [], "structure_from_the_learned_potential": {"cubic_cell_side_angstrom": 10.888, "positions_angstrom": {"Hf": [[0.486, 0.856, 7.155], [10.453, 5.563, 4.515], [6.106, 0.993, 1.006], [2.163, 8.118, 4.348], [3.25, 4.72, 4.183], [2.46, 10.407, 1.365], [6.597, 1.121, 4.709], [7.248, 4.95, 4.721], [0.148, 2.256, 0.071], [3.567, 7.17, 0.253], [5.381, 9.319, 2.704], [3.441, 0.396, 4.824], [2.286, 6.134, 7.238], [10.152, 4.294, 7.518], [8.513, 9.884, 6.755], [5.424, 10.854, 8.136], [6.117, 4.536, 1.588], [8.385, 1.711, 9.245], [0.037, 7.677, 1.899], [9.152, 10.298, 1.529]], "O": [[3.87, 9.355, 4.099], [10.67, 5.66, 2.319], [5.63, 3.751, 7.705], [1.501, 6.753, 0.36], [1.039, 4.288, 3.875], [1.69, 8.78, 2.333], [2.107, 0.718, 3.167], [5.332, 4.83, 3.499], [10.59, 9.837, 6.602], [1.508, 7.928, 6.543], [8.645, 8.298, 5.572], [4.046, 9.419, 8.051], [6.686, 8.34, 3.789], [1.575, 10.029, 4.868], [4.917, 2.787, 1.278], [4.439, 10.758, 1.228], [8.042, 0.008, 5.176], [10.249, 8.123, 8.438], [0.071, 1.174, 5.157], [3.982, 0.863, 9.317], [9.422, 0.633, 7.968], [1.441, 9.771, 8.381], [10.473, 10.81, 2.895], [2.775, 2.85, 10.545], [6.786, 3.005, 5.47], [6.81, 6.091, 0.683], [3.182, 2.955, 7.948], [4.175, 5.063, 0.563], [0.985, 5.22, 8.858], [6.965, 9.631, 7.902], [5.237, 7.654, 10.166], [6.399, 5.741, 6.275], [9.329, 0.915, 0.032], [9.996, 3.059, 9.429], [8.461, 6.361, 3.951], [4.341, 7.907, 1.848], [5.233, 0.533, 3.449], [10.251, 9.025, 0.597], [4.179, 5.952, 7.755], [9.107, 8.517, 2.768], [2.531, 7.42, 8.946], [1.198, 0.694, 0.612], [0.856, 4.339, 0.548], [6.624, 0.79, 10.017], [9.132, 5.836, 8.184], [3.133, 6.55, 5.138], [2.58, 3.617, 2.169], [7.036, 10.122, 1.559], [7.394, 2.997, 0.648], [0.785, 2.921, 6.841], [7.762, 4.062, 2.838], [9.087, 4.433, 5.539], [7.667, 1.484, 2.661], [7.983, 7.691, 9.805], [0.281, 7.442, 4.049], [2.883, 9.185, 10.602], [3.347, 2.579, 4.943], [2.448, 1.035, 6.543], [1.265, 1.511, 9.052], [8.275, 3.333, 7.776], [6.863, 1.42, 7.59], [9.952, 2.802, 1.748], [5.156, 0.424, 6.041], [0.361, 5.614, 6.341], [2.675, 4.441, 6.122], [2.387, 5.977, 2.67], [6.512, 5.735, 8.98], [10.084, 6.345, 10.524]], "Si": [[2.838, 1.955, 9.156], [6.864, 2.949, 7.124], [8.236, 7.991, 4.052], [6.619, 6.854, 10.133], [9.332, 7.013, 9.222], [8.385, 2.806, 1.977], [1.246, 4.801, 2.265], [0.692, 0.277, 3.996], [2.809, 9.019, 8.967], [2.496, 2.818, 6.452], [0.498, 8.769, 7.483], [3.537, 3.563, 0.861], [0.666, 5.637, 10.396], [5.639, 5.389, 7.675]]}}, "structure_relaxed_by_dft": {"cubic_cell_side_angstrom": 10.832, "positions_angstrom": {"Hf": [[0.401, 0.896, 7.114], [10.369, 5.493, 4.383], [6.127, 0.895, 1.043], [2.129, 8.11, 4.264], [3.265, 4.65, 4.114], [2.449, 10.381, 1.375], [6.42, 0.996, 5.276], [7.128, 4.879, 4.701], [0.136, 2.214, 10.777], [3.572, 7.049, 0.783], [5.422, 9.29, 2.882], [3.348, 0.412, 4.768], [2.171, 6.172, 7.026], [10.022, 4.313, 7.435], [8.63, 9.623, 6.801], [5.372, 10.612, 8.252], [6.209, 4.421, 1.563], [8.284, 1.715, 9.171], [0.05, 7.591, 1.729], [9.043, 10.212, 1.473]], "O": [[3.827, 9.357, 4.18], [10.628, 5.547, 2.184], [5.503, 3.985, 7.906], [1.632, 6.667, 0.2], [1.112, 4.287, 3.783], [1.768, 8.628, 2.208], [2.057, 0.794, 3.11], [5.345, 4.768, 3.455], [10.67, 9.814, 6.616], [1.484, 7.984, 6.286], [8.84, 8.134, 5.487], [4.072, 9.102, 8.267], [6.755, 8.363, 3.945], [1.484, 10.004, 4.704], [4.975, 2.688, 1.289], [4.426, 10.652, 1.413], [7.982, 10.77, 5.337], [10.036, 8.266, 8.311], [10.776, 1.205, 5.085], [3.855, 0.706, 9.337], [9.262, 0.663, 7.844], [1.492, 9.985, 8.341], [10.435, 10.763, 2.751], [3.005, 2.979, 10.32], [6.565, 3.043, 5.579], [6.951, 5.941, 0.648], [3.299, 2.775, 7.772], [4.313, 5.008, 0.653], [0.981, 5.155, 8.683], [7.002, 9.55, 7.901], [5.199, 7.63, 10.571], [6.202, 5.755, 6.194], [9.356, 0.882, 10.741], [9.905, 3.059, 9.281], [8.365, 6.252, 3.822], [4.43, 7.695, 2.352], [5.37, 0.559, 3.676], [10.293, 9.034, 0.517], [3.995, 6.171, 7.807], [9.08, 8.419, 2.658], [1.757, 7.692, 8.587], [1.408, 0.826, 0.482], [0.902, 4.276, 0.406], [6.579, 0.694, 9.979], [9.089, 5.879, 8.199], [3.069, 6.481, 5.002], [2.585, 3.506, 2.072], [6.942, 9.895, 1.523], [7.462, 2.985, 0.558], [0.76, 2.973, 6.752], [7.73, 3.774, 2.907], [8.992, 4.405, 5.512], [7.883, 1.206, 2.262], [7.987, 7.763, 9.935], [0.29, 7.327, 3.863], [2.826, 8.988, 10.655], [3.376, 2.585, 4.877], [2.301, 1.04, 6.379], [1.256, 1.666, 8.958], [8.09, 3.382, 7.801], [6.541, 1.512, 7.583], [10.025, 2.8, 1.702], [4.888, 0.176, 6.254], [0.296, 5.626, 6.215], [2.7, 4.432, 6.074], [2.45, 5.885, 2.421], [6.421, 6.139, 8.834], [10.155, 6.42, 10.447]], "Si": [[2.868, 1.938, 9.071], [6.62, 3.094, 7.233], [8.287, 7.894, 4.0], [6.598, 6.929, 10.219], [9.283, 7.097, 9.211], [8.453, 2.69, 1.886], [1.258, 4.694, 2.126], [0.609, 0.343, 3.922], [2.681, 9.023, 9.037], [2.455, 2.807, 6.365], [0.668, 8.717, 7.555], [3.631, 3.506, 0.832], [0.74, 5.593, 10.216], [5.476, 5.614, 7.661]]}}, "run_times": ["melt and quench on the learned potential PET-MAD-S 1.6 (with VASP's single points, to correct its pressure), 6 runs (99 to 102 atoms): 7,219 to 8,177 s each on 4 vCPUs (AMD EPYC).", "r²SCAN+rVV10 relaxation in VASP, 6 runs (99 to 102 atoms): 384 to 1,241 s each on 16 vCPUs (AMD EPYC).", "r²SCAN response to a field in VASP, 4 runs (99 to 102 atoms): 1,380 to 2,204 s each on 16 vCPUs (AMD EPYC).", "r²SCAN+rVV10 force constants in VASP, 4 runs (99 to 102 atoms): 424 to 633 s each on 16 vCPUs (AMD EPYC, Intel Xeon).", "r²SCAN+rVV10 elastic constants in VASP, 5 runs (99 to 102 atoms): 773 to 1,359 s each on 16 vCPUs (AMD EPYC).", "HSE06 levels in VASP, 4 runs (99 to 102 atoms): 130 to 194 s each on 16 vCPUs (AMD EPYC, Intel Xeon).", "r²SCAN optical spectrum in VASP, 4 runs (99 to 102 atoms): 411 to 626 s each on 16 vCPUs (AMD EPYC, Intel Xeon).", "r²SCAN+rVV10 elastic constants in VASP, with no result: 1,247 s on 16 vCPUs (AMD EPYC)."]}